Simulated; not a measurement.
{"formula": "C18H18BNO", "space_group": "P-1", "property": "effective masses", "method": {"name": "r²SCAN+rVV10 without spin–orbit coupling or phonons, as the bare bands' conductivity masses, averaged over each edge's carriers at 300 K", "program": "The DFT code and BoltzTraP2 26.3.1"}, "notes": ["A carrier's mass is the harmonic mean over directions.", "The distance to the next band is the least at one k-point, among the states within 0.1 eV of the edge.", "A density-of-states mass gives the effective density of states at 300 K, and can lie under the conductivity mass where a band isn't parabolic.", "Values are capped at 50 mₑ. A heavier mass is only rough, and the interpolation's noise can make it far too light.", "Coordinates of k are in the reciprocal axes of the conventional cell.", "The remaining notes are on the crystal's structure and ground state.", "In a crystal of molecules, the gap in r²SCAN+rVV10 was typically 35 to 45% narrower than by G₀W₀ in our tests."], "structure": {"cell": {"a": 7.685, "b": 7.619, "c": 12.604, "alpha": 73.72, "beta": 75.58, "gamma": 76.81}, "sites": [["C", "2i", -0.0045, 0.0928, 0.3333], ["C", "2i", 0.0541, 0.0149, 0.8177], ["C", "2i", 0.0925, 0.0132, 0.7045], ["C", "2i", 0.0724, 0.0894, 0.106], ["C", "2i", 0.12, 0.1968, 0.2571], ["C", "2i", 0.1601, 0.1962, 0.1419], ["C", "2i", 0.1735, 0.5141, 0.2113], ["C", "2i", 0.1806, 0.3235, 0.4109], ["C", "2i", 0.2123, 0.527, 0.1007], ["C", "2i", 0.223, 0.3216, 0.287], ["C", "2i", 0.2427, 0.4457, 0.8718], ["C", "2i", 0.2734, 0.4491, 0.7595], ["C", "2i", 0.3953, 0.7703, 0.4466], ["C", "2i", 0.4244, 0.3332, 0.7133], ["C", "2i", 0.4253, 0.2536, 0.2443], ["C", "2i", 0.4616, 0.7843, 0.2161], ["C", "2i", 0.4765, 0.2543, 0.1352], ["C", "2i", 0.498, 0.2212, 0.8958], ["H", "2i", 0.0354, 0.9061, 0.578], ["H", "2i", 0.0364, 0.3749, 0.44], ["H", "2i", 0.1214, 0.099, 0.846], ["H", "2i", 0.1016, 0.0863, 0.0175], ["H", "2i", 0.11, 0.6279, 0.2518], ["H", "2i", 0.1269, 0.5339, 0.9099], ["H", "2i", 0.19, 0.095, 0.6457], ["H", "2i", 0.1787, 0.6589, 0.0418], ["H", "2i", 0.1806, 0.5409, 0.7079], ["H", "2i", 0.2149, 0.185, 0.4637], ["H", "2i", 0.2601, 0.4135, 0.4255], ["H", "2i", 0.27, 0.7359, 0.4375], ["H", "2i", 0.3431, 0.8794, 0.2449], ["H", "2i", 0.4006, 0.7402, 0.5354], ["H", "2i", 0.4, 0.9169, 0.4069], ["H", "2i", 0.3815, 0.7925, 0.8996], ["H", "2i", 0.416, 0.8666, 0.0472], ["H", "2i", 0.4836, 0.7895, 0.6959], ["B", "2i", 0.3079, 0.3301, 0.0698], ["O", "2i", 0.4481, 0.344, 0.6027], ["N", "2i", 0.3536, 0.3336, 0.9403]], "relaxed_in": "r²SCAN+rVV10", "starting_structure": "a measured one from the Crystallography Open Database"}, "values": {"electron_mass_mₑ": 7.6, "electron_masses_by_direction_mₑ": {"at 18° from [110]": 5.8, "at 27° from the normal to the ac plane": 6.8, "at 9° from [1−1−1]": 13}, "electron_density_of_states_mass_mₑ": 4.6, "effective_density_of_conduction_states_at_300_K_per_cm3": 2.5e+20, "conduction_bottom_at": "zone-boundary point k = (0.5, 0.5, 0.5)", "distance_to_the_next_conduction_band_eV": 0.1, "hole_mass_mₑ": 18, "hole_masses_by_direction_mₑ": {"at 12° from [110]": 11, "at 12° from [1−10]": 13, "normal to the ab plane": "over 50"}, "hole_density_of_states_mass_mₑ": 9.9, "effective_density_of_valence_states_at_300_K_per_cm3": 7.9e+20, "valence_top_at": "zone-boundary point k = (0.5, 0.5, 0.5)", "distance_to_the_next_valence_band_eV": 0.04}, "ground_state": {"method": "r²SCAN+rVV10", "program": "dft", "energy_above_hull_meV_per_atom": 253, "magnetic_order": "none"}, "notes_on_the_results": {"notes": ["Holes, whose edge lies at the zone-boundary point k = (0.5, 0.5, 0.5): 11.3 mₑ at 12° from [110], 13.3 at 12° from [1−10] and 8300 normal to the ab plane, with a harmonic mean of 18.3. Their density-of-states mass, with all bands and valleys, is 9.94 mₑ. At the edge's own wavevector, the next band lies 0.04 eV lower. Among the states within 0.1 eV of the edge, that vertical distance is no smaller.", "The remaining notes are on the crystal's structure and ground state.", "Its volume ends 6% smaller than in the measured structure from which it began. The calculation leaves out thermal and zero-point expansion."], "on_the_method": {"known_error": "We have no test on crystals of molecules or on bands as narrow as its electrons' and holes', whose masses depend strongly on the functional, and whose real carriers often hop as small polarons."}}, "run_times": {"this_property": ["r²SCAN+rVV10 single point with band energies, 4 runs (78 atoms, 18 k-points): from 18 s (bands at 50 k-points) to 80 s (bands at 320 k-points) on 16 vCPUs, summing to 2.9 min.", "BoltzTraP2, band interpolation and Boltzmann transport (78 atoms, 6 bands, 157 irreducible k-points): 3 s on 4 vCPUs (AMD EPYC).", "Together these used 47 vCPU-minutes."]}}